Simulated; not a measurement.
{"property": "migration barrier, by several methods", "host": "GaN", "host_structure": "wurtzite", "defect": "interstitial Pt", "charge": 0, "unpaired_electrons": 0, "definition": "The highest point of the lowest path that was found on which the guest can travel without end in at least one direction, counted from the defect's lowest form (a form is a relaxed local minimum), at a fixed charge and spin. As for diffusion in equilibrium, the path needn't pass through that form, though a guest that starts there has to get out of it first. The guest may take a host atom's site while that atom stays beside it (within 3.3 Å for the lowest form, unless the path has a lower one, and about 4.7 Å on the way, or 0.3 Å more in the larger cell). It leaves out the energy to form the defect, and any trapping at others. That path is r²SCAN's, for travel within the (0 0 1) plane. A rough first look in r²SCAN tried the charges +2, +1 and 0. This one was taken as the lowest of those over part of the gap. It needn't be the stable one at a given Fermi level.", "in_every_method": "The structures are r²SCAN's, in fixed supercells on the host's r²SCAN lattice, and the other methods' values are at those. A method shares the doubts of those that it builds on. There is no zero-point, thermal or spin–orbit term, and the two functionals have no added dispersion term. The values are for supercells with no spin polarisation, and a state with opposite moments on two parts of the defect can be lower.", "check_against_measurements": "Only the two functionals were set against measurements of anything like this defect. The search can miss a lower form or path, which no later method would mend, and a measured barrier can include trapping or be along a harder direction.", "methods": [{"method": "r²SCAN", "program": "dft", "how": "Plane-wave PAW DFT, on the host's r²SCAN lattice, with the supercell fixed and all atoms free. Forms were relaxed from many starts and joined by climbing-image elastic bands, in r²SCAN at 420 eV, in 96 sites with one mean-value k-point. The search then went on from its low forms and hops in 300 sites with one mean-value k-point. In all it took 106 relaxations and 68 bands in r²SCAN. r²SCAN's barrier is from single points on the deciding structures, at 520 eV with 2×2×2 k-points. Those runs were made earlier, and aren't among the times below.", "known_error": "It missed 10 loosely measured barriers of interstitials, most in nitrides, by 0.43 eV on average (at worst 1.15 too low).", "barrier_eV": 1.17}, {"method": "HSE06", "program": "dft", "how": "r²SCAN's value, plus the change from r²SCAN to HSE06 in self-consistent single points, in 96 sites at 520 eV with one mean-value k-point.", "known_error": "With its own structures it did about as well as r²SCAN on those.", "barrier_eV": 1.16}, {"method": "RPA+ on r²SCAN's orbitals", "program": "dft", "how": "r²SCAN's value, plus the change from r²SCAN to exact exchange with random-phase correlation and a local short-range correction, evaluated once on r²SCAN's orbitals. That is for the whole cell of 96 sites at 500 eV, without the cores' correlation, at the one k-point (½, ½, 0).", "known_error": "It wasn't checked on this sort of defect, and was no nearer than r²SCAN to other guests' measured barriers. Another k-point moved its change by up to 0.24 eV in a test with a small gap, and by 0.03 or less in four others.", "barrier_eV": 1.14, "each_run_with_its_scf": ["29.1 minutes on 32 vCPUs, with 28 GiB", "31.6 minutes on 32 vCPUs, with 28 GiB"]}, {"method": "RPA+ on HSE06's orbitals", "program": "dft", "how": "HSE06's value, plus the change from HSE06 to exact exchange with random-phase correlation and a local short-range correction, evaluated once on HSE06's orbitals. That is for the whole cell of 96 sites at 500 eV, without the cores' correlation, at the one k-point (½, ½, 0).", "known_error": "It wasn't checked on this sort of defect, and was no nearer than r²SCAN to other guests' measured barriers. Other k-points moved its change by up to 0.05 eV in five hops in Si and Ge.", "barrier_eV": 1.15, "each_run_with_its_scf": ["34.8 minutes on 32 vCPUs, with 35 GiB", "34.6 minutes on 32 vCPUs, with 35 GiB"]}, {"method": "CCSD(T) embedded in RPA+", "program": "dft", "how": "The value in RPA+ on HSE06's orbitals, plus the change when coupled cluster with singles, doubles and perturbative triples replaces it for 78 electrons on and around 1 Pt, 2 Ga and 5 N, in the same cell and at the same k-point. It keeps about 8 to 11 virtual natural orbitals for each occupied one, with an MP2 correction for more. The rest of the crystal stays in RPA+.", "known_error": "It wasn't checked on this sort of defect, and was no nearer than r²SCAN to other guests' measured barriers. A larger region or more virtual orbitals moved it by up to 0.03 eV in five simple closed-shell hops.", "barrier_eV": 1.12, "each_run_with_its_scf_and_rpa": ["136.6 minutes on 60 vCPUs, with 53 GiB", "102.5 minutes on 60 vCPUs, with 53 GiB"]}], "warnings_in_those_runs": {"correlation_precision": "With these settings, the correlated method runs partly below double precision."}, "structures": {"about": "r²SCAN's places in the smaller cell, in Å, of the atoms near the change, at the minimum and then at the saddle, where like atoms are paired by nearness. The saddle needn't lie beside the minimum, so the arrows needn't show a single hop, and an atom's periodic image may be nearer to the guest than the place that is shown. A star marks CCSD(T)'s region.", "unit_cell_ang": [[3.183, 0.0, 0.0], [-1.591, 2.757, 0.0], [0.0, 0.0, 5.183]], "supercell_ang": [[0.0, 0.0, -10.367], [9.549, -5.513, 0.0], [-9.549, -5.513, 0.0]], "atoms": ["Pt* 0.00 0.00 0.00 → 0.14 0.52 -0.69", "Ga* -0.52 1.60 -1.97 → -0.99 1.94 -2.05", "N* -0.47 3.44 -2.56 → -0.52 3.62 -2.64", "N* -2.10 0.63 -2.57 → -2.24 0.64 -2.63", "N* -0.91 1.82 -0.09 → -1.14 1.99 -0.11", "N* 1.14 0.65 -2.57 → 1.34 0.46 -2.62", "N* 1.13 -1.70 -0.09 → 1.22 -1.31 0.07", "Ga* 1.64 0.95 1.10 → 1.57 0.51 1.03", "Ga -2.24 0.66 0.75 → -2.17 0.65 0.72", "Ga -0.54 -2.27 0.75 → -0.46 -2.08 0.71", "N -2.16 -1.25 0.04 → -2.11 -1.21 0.08", "Ga 1.13 -1.26 -1.97 → 1.20 -1.35 -1.99", "Ga -2.07 4.32 -1.87 → -2.13 4.44 -1.86", "Ga -3.66 1.56 -1.88 → -3.78 1.55 -1.86", "Ga -0.47 3.42 -4.49 → -0.48 3.45 -4.56", "Ga 2.71 1.56 -1.89 → 2.71 1.52 -1.86", "Ga -2.08 -1.21 -1.91 → -2.04 -1.15 -1.87", "N 2.95 1.70 0.06 → 2.87 1.57 0.13", "Ga -2.08 0.64 -4.50 → -2.10 0.64 -4.55", "N -3.65 3.40 -2.51 → -3.64 3.40 -2.51", "N -0.48 1.57 -5.12 → -0.48 1.57 -5.11", "Ga 1.13 0.65 -4.50 → 1.13 0.63 -4.49", "Ga 1.11 4.32 -1.87 → 1.11 4.31 -1.87", "N 1.23 0.71 2.89 → 1.19 0.63 2.84", "Ga -0.52 3.46 0.71 → -0.53 3.53 0.72", "N -0.50 -2.14 -2.57 → -0.48 -2.14 -2.54"]}, "run_times": ["r²SCAN single point, in the DFT code, 2 runs (97 atoms): 10 to 11 s each on 16 vCPUs (AMD EPYC).", "HSE06 single point, in the DFT code, 2 runs (97 atoms): 53 to 55 s each on 16 vCPUs (AMD EPYC).", "RPA+ single point on r²SCAN's orbitals, in the DFT code, 2 runs (97 atoms): 1,749 to 1,900 s each on 32 vCPUs (AMD EPYC).", "RPA+ single point on HSE06's orbitals, in the DFT code, 2 runs (97 atoms): 2,077 to 2,087 s each on 32 vCPUs (AMD EPYC).", "CCSD(T) within RPA+ single point on HSE06's orbitals, in the DFT code, with no result, 2 runs (97 atoms): 3,496 to 3,771 s each on 32 vCPUs (AMD EPYC).", "CCSD(T) within RPA+ single point on HSE06's orbitals, in the DFT code, 2 runs (97 atoms): 6,148 to 8,194 s each on 60 vCPUs (Intel Xeon)."]}